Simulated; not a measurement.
{"formula": "MgAuZn11", "space_group": "C2/m", "property": "Mössbauer parameters", "of": {"nucleus": "197Au"}, "method": {"name": "r²SCAN", "program": "dft", "known_error": "Those of linear gold(I) were 11 to 38% too small, and those of square-planar gold(III) up to 1.9 mm/s off, most of all where the measured one is near zero."}, "notes": ["Spin–orbit coupling is left out, which can move the gradients at and beside Au. In our tests it moved some heavy elements' by next to nothing, and Bi's in Bi₂Se₃ by over half.", "The line was fitted to shifts from −1.47 to +2.45 mm/s, so one outside that range may be further off."], "values": {"sites": {"Au": {"isomer_shift_mm_per_s": null, "quadrupole_splitting_mm_per_s": 0.84, "Vzz_1e21_V_per_m2": 7.71, "asymmetry": 0.39, "Vzz_axis": "at 77° to its shortest bond (to Zn)"}}}, "structure": {"cell": {"a": 5.299, "b": 12.519, "c": 6.597, "beta": 113.67}, "sites": [["Mg", "2a", 0, 0, 0], ["Au", "2c", 0, 0, 0.5], ["Zn", "2d", 0, 0.5, 0.5], ["Zn", "4e", 0.25, 0.25, 0], ["Zn", "8j", 0.0995, 0.3871, 0.2163], ["Zn", "8j", 0.1871, 0.1761, 0.3518]], "relaxed_in": "r²SCAN", "starting_structure": "a calculated one from the Alexandria database"}, "ground_state": {"method": "r²SCAN", "program": "dft", "energy_above_hull_meV_per_atom": 52, "magnetic_order": "none"}, "notes_on_the_results": {"notes": ["The parameters are for atoms at rest. Velocities are for the γ ray of 77.3 keV. The splitting has the sign of eQVzz, for the ground level's tabulated quadrupole moment Q of +547 mb (Stone, IAEA, INDC(NDS)-0833, 2021).", "At Au the isomer shift comes out as +2.73 mm/s.", "At Au, a coarser mesh of k-points changes the quadrupole splitting by 0.08 mm/s.", "By Löwdin's projections in the DFT code, Au's d orbitals hold 9.76 electrons, and dxy + dx²−y² − (dxz + dyz)/2 − dz² is −0.02, with z along the axis of Vzz. These counts move charge from anions to cations, so they compare only between sites with like neighbours, and to about 0.03 electron. A positive imbalance makes Vzz more positive, but uneven p orbitals, which aren't counted, often outweigh it.", "The isomer shift is against a source in Pt, from the density at the nucleus by a straight line that is fitted to the measured shifts of 12 sites. It misses those by nearly a fifth of their range, so the shift isn't given as a value."]}, "run_times": {"this_property": ["r²SCAN single point with electric field gradients (13 atoms, 960 k-points): 89 s on 4 vCPUs (Intel Xeon).", "r²SCAN single point with electric field gradients on a coarser k-mesh as a check (13 atoms, 450 k-points): 40 s on 4 vCPUs (Intel Xeon).", "r²SCAN single point (13 atoms, 450 k-points): 16 s on 16 vCPUs (AMD EPYC).", "Together these used 13 vCPU-minutes."]}}